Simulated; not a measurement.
{"material": "amorphous SiO₂/largely crystalline HfO₂ with an oxide layer of 75% Be and 25% Li", "family": "dipole layers between amorphous silica and largely crystalline hafnia", "design": {"dopant": "Li", "codopant": "Be", "share": 75}, "added_cations_1e14_per_cm2": {"Be": 5.44, "Li": 1.81}, "method": "Learned potentials made this structure. NEP89 quenched the two films, and PET-MAD relaxed them, and then, with every mass set to 25 u, melted the middle of the stack at 5000 K, held it at 3200 K for 4.5 ps, cooled it to 1400 K in 9 ps and then to 100 K, and relaxed it. r²SCAN at 500 eV (PAW, Γ point, dipole correction) then relaxed it for up to 12 steps, towards 0.12 eV/Å. Atoms tagged 0 stayed where the potentials put them, and those tagged 2 moved as one body. The undoped stacks' and crystalline oxides' values were calculated beforehand in the DFT code, with the same PAW files. A threshold shift is the vacuum step of a blank, which is the same stack with a layer of HfO₂, less this stack's.", "check_against_measurements": "This method missed its check: for six elements, differences between mean shifts were 0.32 V off, where 0.25 was allowed and predicting no change gives 0.44. That supports a large change's direction, and not its size. The other quantities are unchecked. No measured shift was compared for Be. No measured shift was compared for Li.", "limits": "There is no silicon channel, gate metal or fixed charge, and the layer was put at the interface by hand. The potentials have no explicit long-range electrostatics. PET-MAD's energies favour large dipoles more than r²SCAN's do, so it probably exaggerates differences between layers. The slab's free faces can set its gap. The melt's height is fixed by an assumed volume for each oxide, which the added thickness mostly repeats.", "note": "This is one small glass. Its step scatters from glass to glass by 0.6 to 1.2 V, depending on the layer, so only the mean of many is a prediction. A state's shares are as the DFT code divides it among the atoms, and another division would give other shares.", "zero_of_the_shifts": "The blank only adds HfO₂ to HfO₂, which should shift nothing, yet its vacuum step lies 0.26 ± 0.05 V from that of the stack with no layer, for an unknown cause. So the zero of these shifts is unsure by about that much, and those from the blank were mostly more negative than the measured ones. This layer's mean shift is negative from the blank and positive from the stack with no layer, so the calculation doesn't show which way it moves a threshold.", "threshold_shift_of_all_cells_V": {"mean": -0.21, "standard_error": 0.079, "cells": 128, "mean_from_the_stack_with_no_layer": 0.055}, "r2SCAN": {"vacuum_step_hafnia_less_silica_eV": -2.382, "slab_gap_eV": 3.293, "highest_filled_state_shares": {"Si": 0.03, "O": 0.95, "Hf": 0.0, "Be": 0.0, "Li": 0.02}, "lowest_empty_state_shares": {"Si": 0.0, "O": 0.39, "Hf": 0.61, "Be": 0.0, "Li": 0.0}, "threshold_shift_V": 0.541, "largest_force_left_eV_per_angstrom": 0.06, "dopants": {"Be": {"effective_coordination_number": 3.53, "oxygen_bond_angstrom": 1.625, "share_of_its_oxygens_on_Si": 0.56, "share_of_its_oxygens_on_Hf": 0.67}, "Li": {"effective_coordination_number": 2.72, "oxygen_bond_angstrom": 2.038, "share_of_its_oxygens_on_Si": 1.0, "share_of_its_oxygens_on_Hf": 0.0}}, "Si_O_Si_bridges": 41, "oxygens_on_one_Si": 16, "O_O_bonds": 0}, "structure_from_the_learned_potentials": {"cell_angstrom": [10.5, 10.5, 28.0], "elements": "Si O O O O Si Si O O O Si O Si O O Si Si O Si Si O O O O O O O Si O O Si O O O O O O O Si O Si Si O O Si O Si O O O O Si O O O O Si O O O Si O O Si O O Si O O Si Si Si O O O O Hf O O Hf Hf O O O O O Hf O O O O O Hf O O O Hf O O O O O O Hf O O Hf Hf Hf O O O O O Hf O O Hf Hf Hf O O Hf O O Hf O O O O Hf Hf O O Hf O Hf O Hf Hf O Hf Hf O Be Be Li O Be Be Li O Be O O Be O O O", "tags": "111110100100100011010101010011010011110010011010100100100001111001011011112111211211121112121122212211112122121221111112222221212122112222122222111111111111111", "positions_angstrom": [[5.924, 3.675, 15.28], [5.179, 0.379, 11.863], [2.659, 0.896, 12.314], [9.341, 10.481, 12.56], [8.656, 5.68, 13.978], [1.683, 9.349, 6.213], [9.02, 7.246, 9.839], [3.358, 4.165, 8.809], [4.925, 0.256, 5.971], [8.727, 8.88, 10.229], [9.61, 0.079, 6.398], [5.833, 0.377, 8.438], [4.044, 1.484, 11.592], [0.012, 7.313, 9.09], [5.95, 8.423, 5.642], [5.747, 9.278, 8.708], [8.148, 2.406, 10.295], [0.742, 2.413, 12.011], [7.364, 8.308, 6.486], [5.931, 3.775, 12.143], [2.105, 6.207, 8.057], [2.063, 4.926, 16.716], [8.967, 1.576, 6.22], [7.021, 8.146, 14.863], [4.511, 8.769, 7.762], [5.651, 8.735, 10.155], [7.072, 8.589, 8.069], [4.584, 9.181, 6.168], [7.978, 0.89, 10.793], [1.092, 9.204, 12.471], [1.116, 0.447, 8.519], [0.088, 4.824, 12.532], [8.209, 4.13, 6.91], [3.106, 8.949, 5.49], [6.942, 9.202, 12.157], [3.243, 5.445, 12.799], [6.885, 3.176, 10.992], [4.478, 2.944, 12.23], [8.014, 2.541, 7.142], [8.266, 6.064, 8.81], [8.23, 9.915, 11.432], [0.682, 6.831, 7.685], [0.907, 7.991, 6.607], [3.47, 9.252, 11.216], [5.181, 9.184, 11.644], [1.533, 2.036, 8.504], [6.002, 8.894, 15.827], [8.243, 2.182, 8.714], [1.382, 4.723, 10.301], [2.145, 10.183, 7.525], [6.48, 2.259, 6.734], [2.07, 9.965, 11.47], [10.131, 0.107, 7.955], [10.202, 5.732, 7.029], [5.637, 5.318, 11.712], [7.892, 6.78, 6.316], [8.597, 5.654, 7.26], [3.987, 2.076, 7.544], [8.492, 9.428, 6.078], [8.96, 6.632, 11.299], [0.372, 3.82, 11.239], [3.571, 6.38, 10.365], [9.453, 3.352, 10.587], [5.31, 1.259, 7.175], [0.48, 10.253, 5.519], [3.636, 1.829, 10.074], [3.064, 2.584, 8.742], [1.33, 10.42, 10.063], [4.943, 7.659, 12.372], [2.675, 5.5, 9.377], [4.268, 6.249, 11.873], [9.615, 4.393, 13.77], [0.121, 6.706, 16.09], [6.429, 3.698, 13.663], [2.024, 9.249, 20.696], [0.223, 0.482, 18.875], [8.757, 7.257, 15.192], [3.659, 2.365, 17.939], [9.022, 9.249, 20.694], [3.672, 8.906, 17.23], [2.071, 6.35, 18.319], [3.774, 8.922, 22.509], [5.676, 7.88, 17.132], [8.404, 6.049, 16.817], [3.743, 7.572, 18.705], [2.019, 1.276, 20.494], [10.075, 2.147, 15.609], [0.198, 5.45, 18.832], [1.376, 2.144, 16.634], [5.523, 3.997, 20.694], [9.515, 3.103, 17.509], [9.024, 4.0, 20.698], [5.361, 6.218, 18.32], [2.462, 2.97, 14.167], [3.772, 1.23, 22.449], [0.272, 6.482, 22.459], [3.774, 10.361, 20.978], [9.139, 0.622, 16.627], [7.273, 6.48, 22.454], [2.024, 4.0, 20.693], [3.741, 5.139, 18.837], [4.39, 4.312, 14.875], [3.943, 10.477, 18.636], [5.56, 1.345, 17.86], [0.276, 3.671, 22.508], [7.488, 0.026, 18.734], [5.522, 7.776, 22.084], [0.272, 10.363, 20.979], [7.792, 4.215, 17.395], [7.272, 3.671, 22.51], [7.032, 2.562, 18.424], [0.272, 8.924, 22.508], [9.02, 1.277, 20.498], [7.529, 3.308, 15.703], [3.106, 3.287, 16.124], [5.862, 4.812, 16.777], [0.488, 1.015, 14.098], [8.947, 1.461, 18.5], [9.323, 6.893, 18.457], [9.022, 7.777, 22.085], [9.024, 6.528, 20.5], [3.774, 6.48, 22.456], [5.522, 2.525, 22.084], [5.52, 1.276, 20.498], [0.272, 1.23, 22.451], [2.087, 1.095, 18.279], [7.271, 8.922, 22.509], [1.991, 10.103, 16.931], [5.52, 6.524, 20.501], [0.532, 7.964, 18.481], [9.023, 2.525, 22.084], [2.022, 7.778, 22.088], [10.091, 8.793, 14.689], [7.264, 5.58, 18.935], [0.273, 5.115, 20.985], [5.524, 9.247, 20.692], [3.774, 5.114, 20.983], [7.274, 1.229, 22.455], [0.542, 8.71, 16.541], [7.273, 5.112, 20.983], [2.022, 6.528, 20.503], [2.023, 2.525, 22.08], [7.274, 10.363, 20.981], [3.773, 3.671, 22.508], [9.996, 1.534, 12.862], [1.696, 1.893, 13.253], [7.186, 7.016, 12.062], [9.229, 2.792, 13.655], [0.001, 9.781, 13.436], [3.451, 4.123, 13.578], [0.18, 6.737, 11.992], [5.199, 2.316, 16.043], [8.02, 9.943, 17.206], [2.303, 7.614, 16.623], [4.498, 9.293, 15.438], [0.747, 5.304, 15.987], [8.882, 8.552, 17.132], [10.478, 4.226, 15.178], [6.585, 10.261, 16.528]]}, "structure_after_r2SCAN": {"cell_angstrom": [10.5, 10.5, 28.0], "elements": "Si O O O O Si Si O O O Si O Si O O Si Si O Si Si O O O O O O O Si O O Si O O O O O O O Si O Si Si O O Si O Si O O O O Si O O O O Si O O O Si O O Si O O Si O O Si Si Si O O O O Hf O O Hf Hf O O O O O Hf O O O O O Hf O O O Hf O O O O O O Hf O O Hf Hf Hf O O O O O Hf O O Hf Hf Hf O O Hf O O Hf O O O O Hf Hf O O Hf O Hf O Hf Hf O Hf Hf O Be Be Li O Be Be Li O Be O O Be O O O", "tags": "111110100100100011010101010011010011110010011010100100100001111001011011112111211211121112121122212211112122121221111112222221212122112222122222111111111111111", "positions_angstrom": [[6.037, 3.542, 15.139], [5.24, 0.384, 11.83], [2.729, 0.838, 12.269], [9.439, 10.357, 12.506], [8.704, 5.534, 13.883], [1.683, 9.349, 6.213], [9.02, 7.241, 9.825], [3.358, 4.165, 8.809], [4.925, 0.256, 5.971], [8.711, 8.873, 10.181], [9.61, 0.079, 6.398], [5.833, 0.377, 8.438], [4.096, 1.471, 11.558], [0.012, 7.313, 9.09], [5.95, 8.423, 5.642], [5.747, 9.278, 8.708], [8.167, 2.407, 10.28], [0.805, 2.33, 11.886], [7.364, 8.308, 6.486], [5.963, 3.783, 12.06], [2.105, 6.207, 8.057], [2.189, 4.806, 16.54], [8.967, 1.576, 6.22], [7.194, 8.031, 14.635], [4.511, 8.769, 7.762], [5.728, 8.701, 10.146], [7.072, 8.589, 8.069], [4.584, 9.181, 6.168], [8.066, 0.911, 10.845], [1.22, 9.094, 12.382], [1.116, 0.447, 8.519], [0.176, 4.741, 12.488], [8.209, 4.13, 6.91], [3.106, 8.949, 5.49], [6.974, 9.215, 12.144], [3.288, 5.415, 12.771], [6.864, 3.169, 10.888], [4.505, 2.95, 12.2], [8.014, 2.541, 7.142], [8.266, 6.064, 8.81], [8.27, 9.89, 11.401], [0.682, 6.831, 7.685], [0.907, 7.991, 6.607], [3.559, 9.263, 11.099], [5.234, 9.183, 11.614], [1.533, 2.036, 8.504], [6.147, 8.761, 15.584], [8.243, 2.182, 8.714], [1.382, 4.725, 10.267], [2.145, 10.183, 7.525], [6.48, 2.259, 6.734], [2.15, 9.925, 11.395], [10.131, 0.107, 7.955], [10.202, 5.732, 7.029], [5.664, 5.33, 11.67], [7.892, 6.78, 6.316], [8.597, 5.654, 7.26], [3.987, 2.076, 7.544], [8.492, 9.428, 6.078], [8.994, 6.646, 11.299], [0.412, 3.761, 11.18], [3.573, 6.385, 10.359], [9.457, 3.365, 10.576], [5.31, 1.259, 7.175], [0.48, 10.253, 5.519], [3.656, 1.835, 10.062], [3.064, 2.584, 8.742], [1.349, 10.405, 10.046], [4.956, 7.667, 12.362], [2.675, 5.5, 9.377], [4.29, 6.255, 11.853], [9.677, 4.27, 13.683], [0.196, 6.555, 16.116], [6.556, 3.654, 13.541], [2.2, 9.08, 20.478], [0.386, 0.28, 18.658], [8.884, 7.117, 15.054], [3.811, 2.219, 17.796], [9.198, 9.08, 20.477], [3.823, 8.756, 16.961], [2.225, 6.228, 18.1], [3.95, 8.754, 22.291], [5.82, 7.717, 16.867], [8.469, 5.892, 16.627], [3.914, 7.43, 18.453], [2.196, 1.107, 20.277], [10.202, 2.011, 15.45], [0.378, 5.272, 18.638], [1.512, 2.017, 16.491], [5.699, 3.828, 20.477], [9.664, 2.937, 17.372], [9.2, 3.832, 20.48], [5.528, 6.076, 18.092], [2.513, 2.901, 14.05], [3.949, 1.061, 22.231], [0.448, 6.313, 22.242], [3.951, 10.193, 20.76], [9.289, 0.445, 16.432], [7.45, 6.312, 22.236], [2.2, 3.832, 20.475], [3.915, 5.0, 18.62], [4.494, 4.179, 14.735], [4.106, 10.304, 18.415], [5.691, 1.195, 17.69], [0.452, 3.502, 22.29], [7.633, -0.154, 18.544], [5.699, 7.607, 21.867], [0.448, 10.195, 20.761], [7.948, 4.032, 17.212], [7.448, 3.502, 22.292], [7.188, 2.383, 18.24], [0.448, 8.755, 22.29], [9.197, 1.108, 20.28], [7.644, 3.107, 15.551], [3.236, 3.16, 15.977], [6.002, 4.645, 16.589], [0.606, 0.914, 13.97], [9.097, 1.274, 18.298], [9.5, 6.702, 18.225], [9.198, 7.608, 21.868], [9.2, 6.359, 20.283], [3.951, 6.312, 22.239], [5.699, 2.356, 21.866], [5.697, 1.107, 20.28], [0.449, 1.062, 22.233], [2.244, 0.941, 18.076], [7.447, 8.753, 22.291], [2.152, 9.974, 16.709], [5.697, 6.355, 20.283], [0.687, 7.826, 18.336], [9.199, 2.356, 21.866], [2.198, 7.609, 21.871], [10.273, 8.605, 14.556], [7.42, 5.401, 18.738], [0.45, 4.947, 20.768], [5.7, 9.078, 20.475], [3.95, 4.945, 20.766], [7.45, 1.06, 22.238], [0.665, 8.618, 16.422], [7.45, 4.944, 20.765], [2.198, 6.359, 20.286], [2.199, 2.356, 21.863], [7.45, 10.194, 20.764], [3.949, 3.502, 22.291], [10.082, 1.408, 12.743], [1.765, 1.826, 13.148], [7.21, 7.053, 12.066], [9.324, 2.665, 13.539], [0.11, 9.617, 13.319], [3.524, 4.036, 13.448], [0.279, 6.628, 11.85], [5.311, 2.164, 15.872], [8.134, 9.775, 17.027], [2.418, 7.498, 16.405], [4.646, 9.142, 15.17], [0.841, 5.169, 15.879], [8.998, 8.403, 16.978], [10.539, 4.112, 15.09], [6.705, 10.11, 16.342]]}, "run_times": ["melt and quench of 2 cells with the learned potential PET-MAD, 64 runs (159 atoms): 2,230 to 5,603 s each on 4 vCPUs (AMD EPYC, Intel Xeon).", "r²SCAN relaxation, 128 runs (159 atoms): 107 to 1,411 s each on 16 vCPUs (AMD EPYC, Intel Xeon).", "HSE06 single point, 4 runs (159 atoms): 487 to 757 s each on 16 vCPUs (AMD EPYC, Intel Xeon)."]}